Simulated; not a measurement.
{"formula": "Rb3KAg2P2", "space_group": "Pm", "property": "relaxed structure and formation energy", "method": {"name": "r²SCAN+rVV10", "program": "dft"}, "notes": ["A learned potential took the relaxation's first steps, and DFT finished it. No distortion of lower symmetry was looked for, except any that an order of spins or orbitals brings, so the crystal may be unstable against one.", "The hull is built from a list of measured and predicted phases of these elements, in the same method. Most of those were relaxed by a learned potential and then loosely by DFT, which in a few left the potential's cell as it was.", "In our tests the cohesive energies of 22 transition metals missed by 0.4 eV per atom on average, and a compound carries its elements' errors in proportion.", "A label such as Rb1 counts that element's sites, in the structure's order.", "The formation energy is relative to bcc Rb, bcc K, fcc Ag and black P (measured enthalpies usually start from red P or else from white P, which lies higher).", "Our list of phases has no other structure of this formula, so none was compared.", "The gap in r²SCAN+rVV10 is typically 20 to 30% too narrow, by our tests."], "values": {"formation_energy_eV_per_atom": -0.414, "energy_above_hull_meV_per_atom": 4, "cohesive_energy_eV_per_atom": 2.52, "band_gap_eV": 1.4, "gap_is_direct": true, "least_direct_gap_eV": 1.4, "density_g_per_cm3": 4.01, "volume_Å3_per_atom": 29.67, "magnetic_order": "none", "dimensions_of_bonding": 3, "is_polar": true, "nearest_neighbours_Å": {"Ag–P": 2.44, "K–P": 3.39, "Rb–P": 3.42, "Rb–K": 3.44, "Rb–Rb": 3.46}, "neighbours": {"Rb1": "5 Rb at 3.46 to 4.29 Å, 4 P (1 at 3.48, 1 at 3.53 and 2 at 3.63 Å), 4 Ag (2 at 3.64 and 2 at 3.76 Å) and 2 K at 3.72 Å", "Rb2": "4 P (1 at 3.42, 1 at 3.49 and 2 at 3.53 Å), 5 Rb (3 at 3.46 to 3.71 and 2 at 4.17 to 4.29 Å), 4 Ag (2 at 3.65 and 2 at 3.87 Å) and 2 K at 3.82 Å", "Rb3": "3 K (1 at 3.44, 1 at 4.16 and 1 at 4.31 Å), 4 P (1 at 3.50, 1 at 3.54 and 2 at 3.60 Å), 4 Ag (2 at 3.62 and 2 at 3.76 Å) and 4 Rb (2 at 3.71 and 2 at 3.81 Å)", "K": "4 P (1 at 3.39, 2 at 3.52 and 1 at 3.54 Å), 7 Rb at 3.44 to 4.31 Å and 4 Ag (2 at 3.60 and 2 at 3.91 Å)", "Ag": "2 P at 2.44 Å (179° apart), 2 Ag at 3.00 Å, 1 K at 3.60 Å and 6 Rb at 3.62 to 3.87 Å", "P1 and P2": "2 Ag at 2.44 Å (76° apart), 6 Rb at 3.42 to 3.63 Å and 2 K at 3.39 to 3.54 Å"}, "lowest_mixture_of_other_formulas": [{"formula": "Rb2AgP", "space_group": "Cmcm", "share_of_atoms": 0.75, "formation_energy_eV_per_atom": -0.411, "structure_is_by_analogy": true}, {"formula": "K2AgP", "space_group": "Cmcm", "share_of_atoms": 0.25, "formation_energy_eV_per_atom": -0.438, "structure_is_from": "the Materials Project"}], "energy_above_that_mixture_meV_per_atom": 4}, "structure": {"cell": {"a": 6.329, "b": 5.991, "c": 6.472, "beta": 104.67}, "sites": [["Rb", "1a", 0, 0, 0], ["Rb", "1a", 0.3449, 0, 0.6625], ["Rb", "1b", 0.0735, 0.5, 0.3765], ["K", "1b", 0.7289, 0.5, 0.7102], ["Ag", "2c", 0.5381, 0.25, 0.1908], ["P", "1a", 0.7809, 0, 0.4412], ["P", "1b", 0.3002, 0.5, 0.9363]], "relaxed_in": "r²SCAN+rVV10", "before_relaxation": {"source": "a calculated one from the Open Quantum Materials Database", "space_group": "Pm", "cell": {"a": 6.455, "b": 6.168, "c": 6.496, "beta": 105.09}, "sites": [["Rb", "1a", 0, 0, 0], ["Rb", "1a", 0.3454, 0, 0.6586], ["Rb", "1b", 0.0665, 0.5, 0.3784], ["K", "1b", 0.7209, 0.5, 0.7186], ["Ag", "2c", 0.5351, 0.2504, 0.1912], ["P", "1a", 0.7776, 0, 0.4376], ["P", "1b", 0.2961, 0.5, 0.9406]]}}, "notes_on_the_results": {"notes": ["No moments survive from a start with parallel spins.", "The band gap is direct, at Γ."], "on_the_method": {"known_error": "On compounds with a large volume per atom in our tests, it missed measured formation enthalpies by 0.06 eV per atom and volumes by 1.7% on average. Its competing phases and elements may have used any of our builds. Put on one zero, their energies agreed within 0.13 meV per atom in nine of ten, but about one magnetic run in fifty ended in another state."}}, "run_times": {"relaxation_and_ground_state": ["The learned potential PET-MAD, first guess at the structure, which DFT may not use (8 atoms): 16 s on 4 vCPUs (AMD EPYC).", "r²SCAN+rVV10 single point, 2 runs (8 atoms): 16 s (160 k-points) and 17 s (36 k-points, spin-polarised) on 4 vCPUs (Intel Xeon).", "r²SCAN+rVV10 relaxation (8 atoms, 36 k-points, 5 steps): 19 s on 4 vCPUs (Intel Xeon).", "r²SCAN+rVV10 single point with band energies (8 atoms, 36 k-points, bands at 111 k-points): 7 s on 16 vCPUs (AMD EPYC).", "r²SCAN+rVV10 single point with band energies (8 atoms, 36 k-points, bands at 5 k-points): 12 s on 4 vCPUs (Intel Xeon).", "Together these used 7.2 vCPU-minutes."]}}